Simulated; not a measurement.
{"formula": "SrGeO3", "space_group": "Pm-3m", "property": "relaxed structure and ground state", "method": {"name": "vdW-DF2", "program": "VASP 6.6.1", "in_general": "The crystal is relaxed with density functional theory in VASP, a plane-wave PAW code, using vdW-DF2, a nonlocal van der Waals functional, with spin. DFT starts from a learned potential's guess (PET-MAD or PET-OMat) where that lies near the starting structure, and from the starting structure too where the guess goes far. A few collinear magnetic orders are tried wherever a moment survives, and the relaxation keeps the starting symmetry unless such an order lowers it. All this is at 0 K, for perfectly ordered crystals, without zero-point energy, spin–orbit coupling or a Hubbard U. VASP gives the energies, forces and stresses, and our own optimiser moves the atoms and the cell, with the stress corrected for the finite cutoff."}, "values": {"volume_Å3_per_atom": 12.16, "density_g_per_cm3": 5.69, "formation_energy_eV_per_atom": -2.322, "band_gap_eV": 0.0, "magnetic_order": "none"}, "structure": {"cell": {"a": 3.932}, "sites": [["Sr", "1a", 0, 0, 0], ["Ge", "1b", 0.5, 0.5, 0.5], ["O", "3c", 0, 0.5, 0.5]], "relaxed_in": "vdW-DF2", "starting_structure": "a measured one from the Crystallography Open Database", "before_relaxation": {"space_group": "Pm-3m", "cell": {"a": 3.797}, "sites": [["Sr", "1a", 0, 0, 0], ["Ge", "1b", 0.5, 0.5, 0.5], ["O", "3c", 0, 0.5, 0.5]]}}, "measured": ["Measured at 298 K: a = 3.797 Å (Nakatsuka et al., Journal of Mineralogical and Petrological Sciences 113, 280, 2018; COD 1551299). That crystal was made under high pressure. The relaxed volume is 11.1% larger."], "notes_on_the_results": {"notes": ["Relaxed SrGeO₃: space group Pm-3m, 5 atoms in the primitive cell, 12.16 Å³ per atom, 5.69 g/cm³", "Neighbours: Sr has 12 O at 2.78 Å [SrO₁₂ cuboctahedron]. Ge has 6 O at 1.97 Å [GeO₆ octahedron]. O has 2 Ge at 1.97 Å (180° apart) and 4 Sr at 2.78 Å. The shortest Sr–Ge distance is 3.41 Å, Sr–Sr 3.93 Å and Ge–Ge 3.93 Å.", "Formation energy: −2.322 eV per atom, from fcc Sr (space group Fm-3m), Ge (space group Fd-3m) and O₂ molecules.", "Magnetism: no moments survive from a start with parallel spins.", "Band gap (vdW-DF2): none, so it is a metal. Its electrons could fill whole bands, but these overlap the next by at least 0.70 eV. The density of states at the Fermi level, averaged over about 0.1 eV, is 0.08 per eV per atom."]}, "run_times": {"this_calculation": ["The learned potential PET-MAD, first guess at the structure, which DFT may not use (5 atoms): 11 s on 4 vCPUs (Intel Xeon).", "VASP, vdW-DF2 single point, 2 runs (5 atoms): 17 s (5×5×5 k-mesh, spin-polarised, light settings) and 26 s (686 k-points) on 16 vCPUs.", "The learned potential PET-OMat, finite-difference Hessian to precondition DFT's relaxation (5 atoms): 8 s on 4 vCPUs (AMD EPYC).", "VASP, vdW-DF2 relaxation (5 atoms, 500 k-points, 3 steps): 49 s on 16 vCPUs (AMD EPYC).", "VASP, vdW-DF2 single point with band energies (5 atoms, 686 k-points, bands at 85 k-points): 36 s on 16 vCPUs (AMD EPYC).", "Together these used 35 vCPU-minutes."]}}